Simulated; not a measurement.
{"formula": "Sm2CoScO6", "space_group": "P2_1/c", "property": "point defect", "of": {"defect": "Zr on Sm's site"}, "method": {"name": "r²SCAN supercell at one k-point, searched from several starting structures in PBEsol, corrected for its size, and set against HSE06's band edges", "program": "VASP 6.6.1, with our DFT code for the band edges and the permittivity, and pydefect 0.10.1 for the correction"}, "notes": ["Charges from +1 to −1 were calculated, in a supercell of 80 atoms whose images lie 10.8 Å apart. There, at one mean-value k-point, away from Γ, VASP relaxed ten defect structures with PBEsol, and then, with r²SCAN, the best at each charge that the defect held. A relaxation stops, often at its first step in the second functional, once it is predicted to gain under 4 meV more in the first or 8 meV in the second, and that gain is counted. One that runs out of steps may have up to 50 meV left. The size correction (after Kumagai and Oba) uses a static permittivity of 17.7 to 19.8 by axis.", "Only the nearest neighbours are listed, so longer bonds may be left out. The host's Co may turn high-spin beside a defect, which wasn't sought, so lower states may have been missed.", "The remaining notes are on the crystal's structure and ground state.", "Sm is calculated as trivalent, with its 4f electrons held in the core, so their moment and levels are left out. Its PAW file is pslibrary's, regenerated with an added f projector that was set by agreement with VASP.", "Sm's empty 4f level may really lie below the conduction band, and narrow the gap.", "The gap in r²SCAN is usually too narrow, unless a real 4f level lies inside it."], "caution": "Some of these results are doubtful; see the notes after them.", "values": {"stable_charges": null, "transition_levels": null, "formation_energy_with_fermi_level_at_valence_band_top_eV": null, "formation_energy_with_fermi_level_in_mid_gap_eV": null}, "structure": {"cell": {"a": 5.378, "b": 5.567, "c": 9.348, "beta": 124.58}, "sites": [["Sm", "4e", 0.2346, 0.0569, 0.7495], ["Co", "2a", 0, 0, 0], ["Sc", "2d", 0.5, 0, 0.5], ["O", "4e", 0.143, 0.2135, 0.4504], ["O", "4e", 0.2396, 0.6965, 0.4523], ["O", "4e", 0.3322, 0.0264, 0.2398]], "relaxed_in": "r²SCAN", "starting_structure": "a calculated one from the Alexandria database"}, "ground_state": {"method": "r²SCAN", "program": "our DFT code", "energy_above_hull_meV_per_atom": 9, "magnetic_order_without_4f_moments": "none"}, "notes_on_the_results": {"notes": ["The band edges are HSE06's, by our DFT code, 4.3 eV apart. Aligned by the mean electrostatic potential, HSE06's valence-band top lies 1.56 eV below r²SCAN's, and its conduction-band bottom 0.74 eV above r²SCAN's, whose gap is 2.01 eV with the supercell's settings. The 4f electrons of Sm are held in the core, so any band edge, level or trapping that they would bring is left out. Unless it is said below, a deep level stays put while those edges move, so its depth changes by that edge's shift.", "The defect's levels aren't settled, since at a charge of 0 a run didn't finish or didn't settle.", "The study goes on without counting those runs of the defect, so none of the numbers below is settled. As the Fermi level rises through the gap, the defect's charge goes from +1 to 0. (+1/0) lies 3.34 eV above the valence-band top and 0.97 eV below the conduction-band bottom: its electron traps itself on a single Co (one with 6 O neighbours). That comes from the closed shell's own orbital, counted from the band edge, which avoids the self-interaction that spreads such a carrier. This level moves with that edge, so HSE06's shift is no part of its depth.", "At a charge of +1, it has 8 O at 2.13 to 2.76 Å, where Sm had 8 O at 2.32 to 2.72 Å. At a charge of 0 the defect has the trapped electron. 72% of its orbital is on one Co, with 8% on one O nearby. The Co's 6 bonds to O, of 1.91 to 1.98 Å, lengthen by between 0.01 and 0.20 Å.", "Formation energy, not settled: 1.15 eV with the Fermi level in mid-gap (−1.00 eV at the valence-band top and 2.34 eV at the conduction-band bottom), under the conditions of growth that favour the defect most, with chemical potentials, counted from the elements at 0 K, of −7.28 eV for Zr and −6.15 eV for Sm, in equilibrium with solid SmCoO₃ from the Materials Project, solid Co₃O₄ from the Materials Project, solid Sm₂O₃ from the Materials Project and solid Sm₄Zr₃O₁₂ (structure by analogy). Where the energy is below zero, the defect would form until it had moved the Fermi level. These energies put the crystal 9 meV per atom above its competing phases of other formulas, which is within the functional's error, so it is taken as level with them, which narrows the chemical potentials' range or fixes them.", "At a charge of 0 the defect can capture a hole from the valence-band top, which frees 3.34 eV. Its luminescence isn't settled, since its levels aren't, so these numbers are only for information. The atoms then move, by 1.8 amu^½ Å in mass-weighted distance, and give 0.88 eV to phonons, so the emission peaks at 2.46 eV. Of that relaxation, 0.24 eV is the correction for the cell's size, mostly for the ions' polarisation beyond it. The motion and its forces are only those within the cell. By the forces that set off that motion, the phonons' mean energy is 65 meV, and so the Huang–Rhys factor is 14. That makes the band 0.56 eV wide at half its height in the cold, and 0.61 eV at 300 K. The two states' parabolas cross 1.7 eV up, which is the classical barrier to capture without light. Any error in HSE06's gap passes into these energies.", "Where Zr has a partly filled d or f shell, its levels are less sure, since r²SCAN misplaces such a shell. At a charge of −1 the extra electrons spread widely from each of the search's usual starting structures that settled in PBEsol, whose conduction band lies too low. So four distorted starting structures were relaxed again at a k-point where that band lies 0.20 eV higher. None gave a settled structure with those electrons localised in the gap. A DX centre isn't ruled out."], "on_the_method": {"known_error": "Twenty donors' levels were 0.15 eV from measured ones on average, but the seven deeper than 0.1 eV were 0.4 off and the worst 1.4; formation energies were 0.5 eV off for Schottky and Frenkel pairs, nearly all in halides, and a like calculation of neutral oxygen vacancies was 0.8 eV off."}}, "run_times": {"this_property": ["Our DFT code, r²SCAN single point (20 atoms, 36 k-points): 12 s on 4 vCPUs (Intel Xeon).", "Our DFT code, HSE06 single point with band energies (20 atoms, 54 k-points, bands at 3 k-points): 1.9 min on 16 vCPUs (AMD EPYC).", "Our DFT code, r²SCAN single point with band energies (20 atoms, 90 k-points, bands at 4 k-points): 24 s on 4 vCPUs (Intel Xeon).", "Our DFT code, r²SCAN DFPT Γ-point phonons, permittivity and Born charges with their ground state (20 atoms, 72 k-points, 288-point k-mesh for the field's response in a reduced basis): 17 min on 16 vCPUs (Intel Xeon).", "pydefect, finite-size charge corrections, 17 runs: 2 to 3 s each on 4 vCPUs (AMD EPYC), summing to 39 s.", "Its runs, timed or not, include those on the perfect crystal, and any on an element, but not those behind its hull of competing phases."]}}